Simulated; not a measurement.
{"formula": "MnNiRh6", "space_group": "P4/mmm", "property": "relaxed structure and formation energy", "method": {"name": "r²SCAN", "program": "dft", "known_error": "On magnetic metals in our tests, it missed measured formation enthalpies by 0.08 eV per atom and volumes by 2% on average. Its competing phases and elements may have used any of our builds. Put on one zero, their energies agreed within 0.13 meV per atom in nine of ten, but about one magnetic run in fifty ended in another state."}, "notes": ["A learned potential took the relaxation's first steps, and DFT finished it. No distortion of lower symmetry was looked for, except any that an order of spins or orbitals brings, so the crystal may be unstable against one.", "The hull is built from a list of measured and predicted phases of these elements, in the same method. Most of those were relaxed by a learned potential and then loosely by DFT, which in a few left the potential's cell as it was.", "In our tests the cohesive energies of 22 transition metals missed by 0.4 eV per atom on average, and a compound carries its elements' errors in proportion.", "The states at the Fermi level are averaged over about 0.1 eV.", "A label such as Rh1 counts that element's sites, in the structure's order.", "The formation energy is relative to antiferromagnetic δ-Mn (lower in r²SCAN than its usual form), ferromagnetic fcc Ni and fcc Rh.", "Our list of phases has no other structure of this formula, so none was compared.", "r²SCAN can give a metal moments that are too large, or that the real one lacks, and can choose the wrong order."], "values": {"formation_energy_eV_per_atom": -0.089, "energy_above_hull_meV_per_atom": 36, "cohesive_energy_eV_per_atom": 5.15, "band_gap_eV": 0.0, "states_at_fermi_level_per_eV_per_atom": 1.2, "unenhanced_sommerfeld_coefficient_mJ_per_K2_per_mol_of_atoms": 2.82, "density_g_per_cm3": 11.33, "volume_Å3_per_atom": 13.39, "magnetic_order": "antiferromagnetic", "kind_of_order_is_decided_in_this_method": true, "net_moment_μB_per_formula_unit": 0.0, "dimensions_of_bonding": 3, "is_polar": false, "nearest_neighbours_Å": {"Rh–Rh": 2.64, "Ni–Rh": 2.65, "Mn–Rh": 2.67}, "neighbours": {"Mn": "12 Rh (4 at 2.67 and 8 at 2.68 Å) [cuboctahedron]", "Ni": "12 Rh (8 at 2.65 and 4 at 2.67 Å) [cuboctahedron]", "Rh1": "8 Rh at 2.66 Å, 2 Mn at 2.67 Å and 2 Ni at 2.67 Å [cuboctahedron]", "Rh2": "8 Rh (2 at 2.64, 4 at 2.66 and 2 at 2.70 Å), 2 Ni at 2.65 Å and 2 Mn at 2.68 Å [cuboctahedron]"}, "shortest_distances_of_other_pairs_Å": {"Mn–Mn": 3.77, "Ni–Ni": 3.77, "Mn–Ni": 3.77}, "lowest_mixture_of_other_formulas": [{"formula": "MnRh7", "space_group": "Fm-3m", "share_of_atoms": 0.857, "formation_energy_eV_per_atom": -0.129, "structure_is_by_analogy": true}, {"formula": "MnNi3", "space_group": "Pm-3m", "share_of_atoms": 0.071, "formation_energy_eV_per_atom": -0.203, "structure_is_from": "the Materials Project"}, {"formula": "Ni", "share_of_atoms": 0.071}], "energy_above_that_mixture_meV_per_atom": 36}, "structure": {"cell": {"a": 5.334, "c": 3.765}, "sites": [["Mn", "1a", 0, 0, 0], ["Ni", "1c", 0.5, 0.5, 0], ["Rh", "2f", 0, 0.5, 0], ["Rh", "4k", 0.2528, 0.2528, 0.5]], "relaxed_in": "r²SCAN", "before_relaxation": {"source": "a calculated one from the Alexandria database", "space_group": "P4/mmm", "cell": {"a": 5.38, "c": 3.796}, "sites": [["Mn", "1a", 0, 0, 0], ["Ni", "1c", 0.5, 0.5, 0], ["Rh", "2f", 0, 0.5, 0], ["Rh", "4k", 0.2509, 0.2509, 0.5]]}}, "run_times": {"relaxation_and_ground_state": ["The learned potential PET-OMat, first guess at the structure, which DFT may not use (8 atoms): 10 s on 4 vCPUs (AMD EPYC).", "r²SCAN single point, 10 runs (spin-polarised): from 11 s (8 atoms, 320 k-points, light settings) to 50 s (16 atoms, 192 k-points, light settings) on 4 vCPUs (AMD EPYC), summing to 3.6 min.", "r²SCAN single point, 3 runs (16 atoms, spin-polarised): from 18 s (192 k-points, light settings) to 24 s (160 k-points, light settings) on 16 vCPUs (AMD EPYC), summing to 64 s.", "r²SCAN relaxation, 3 runs (spin-polarised, 6 steps): from 12 s (8 atoms, 350 k-points) to 26 s (16 atoms, 245 k-points) on 16 vCPUs (AMD EPYC), summing to 52 s.", "r²SCAN single point with band energies (16 atoms, 400 k-points, bands at 123 k-points, spin-polarised): 42 s on 16 vCPUs (AMD EPYC).", "Together these used 57 vCPU-minutes."]}}